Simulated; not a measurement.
{"formula": "RbFe2Cl8", "space_group": "C2/m", "property": "plasma frequency and Fermi velocity", "method": {"name": "r²SCAN+U+rVV10 (U = 2.5 eV on Fe)", "program": "The DFT code and BoltzTraP2 26.3.1", "known_error": "In our tests on 28 metals, its plasma frequencies missed the measured ones by 13% in the median and were mostly too high, most of all in the magnets Fe and FeSn, at 1.7 and 2.6 times the measured."}, "notes": ["BoltzTraP2 interpolated the bands from 468 irreducible k-points. The sums over the Fermi surface are at 300 K, without spin–orbit coupling. The plasma frequency is Drude's, unscreened. All electrons are taken to have one mean free path λ, which isn't calculated. Correlations that make electrons heavier are left out.", "These figures depend on the U, and this method can leave a real Mott insulator metallic.", "These are the figures of the magnetic order that is given, and can change much with that order.", "The remaining notes are on the crystal's structure and ground state.", "r²SCAN+U+rVV10 can choose the wrong magnetic order, or give one to a crystal that really has none."], "caution": "Some of these results are doubtful; see the notes after them.", "values": {"plasma_frequency_eV": 1.63, "rms_fermi_velocity_1e5_m_per_s": 5.32, "resistivity_times_mean_free_path_1e-16_ohm_m2": 98.7, "lowest_plasma_frequency_eV": 0.04, "highest_plasma_frequency_eV": 2.81, "resistivity_times_mean_free_path_along_best_axis_1e-16_ohm_m2": 32.9, "resistivity_times_mean_free_path_along_worst_axis_1e-16_ohm_m2": null}, "structure": {"cell": {"a": 13.062, "b": 6.225, "c": 8.411, "beta": 111.8}, "sites": [["Rb", "2a", 0, 0, 0], ["Fe", "4i", 0.2018, 0, 0.674], ["Cl", "4i", 0.1773, 0, 0.4031], ["Cl", "4i", 0.3767, 0, 0.8391], ["Cl", "8j", 0.1132, 0.2624, 0.7436]], "relaxed_in": "r²SCAN+U+rVV10 (U = 2.5 eV on Fe)", "starting_structure": "a calculated one from the Alexandria database"}, "ground_state": {"method": "r²SCAN+U+rVV10", "program": "dft", "energy_above_hull_meV_per_atom": 98, "magnetic_order": "antiferromagnetic"}, "notes_on_the_results": {"notes": ["The plasma frequency is 2.81 eV along b, 0.06 at 3° from the normal to the bc plane and 0.04 at 3° from c, with a root mean square of 1.63. On their own k-mesh, these sums have 0.10 states per eV and atom at the Fermi level.", "The resistivity times λ is 32.9 × 10⁻¹⁶ Ω m² along b, 77000 at 4° from the normal to the bc plane and over 100000 at 4° from c, with a harmonic mean of 98.7. A product of over 999 isn't given as a value, since it is only rough, and the k-mesh's noise can make it far too low.", "A plasma frequency under 0.2 eV may be mostly the k-mesh's noise.", "Its free electrons move almost only along one direction. Such a metal often opens a gap by a Peierls distortion, which needs a larger cell or less symmetry than the relaxation allows.", "The remaining notes are on the crystal's structure and ground state.", "The ground state's Fermi level lies about 0.6 eV below a gap of about 1.9 eV, with 1 hole between them for every 11 atoms.", "The crystal comes out as a metal with its U, which suits insulators: a U favours moments, and an order of charges or orbitals that would open a gap can be missed."]}, "run_times": {"this_property": ["r²SCAN+U+rVV10 single point with band energies, 5 runs (11 atoms, 288 k-points, spin-polarised): from 22 s (bands at 72 k-points) to 2.3 min (bands at 468 k-points) on 16 vCPUs, summing to 6.5 min.", "BoltzTraP2, band interpolation and Boltzmann transport, 3 runs (11 atoms, 12 bands): from 4 s (72 irreducible k-points) to 7 s (468 irreducible k-points) on 4 vCPUs (AMD EPYC), summing to 15 s.", "Together these used 1.7 vCPU-hours."]}}